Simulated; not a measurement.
{"formula": "Yb(NO3)3", "space_group": "P2_1/c", "property": "Bader charges", "method": {"name": "r²SCAN+rVV10, with Bader's analysis of the density", "program": "our DFT code", "known_error": "In our tests on over 100 crystals, our DFT code's and VASP's mean charges of an element differed by 0.01 e in the median, and by about 0.3 e at most, in perchlorates, where our DFT code's match a calculation with all the electrons."}, "notes": ["Sites are numbered by element in the order of the structure's list, and are given only where an element's atoms differ by 0.05 e or more.", "A Bader charge is not an oxidation state: in a salt it's usually smaller, and in an alloy it also counts how the atoms share the space.", "Our own script averages the atoms' charges, and gives any maximum of the density on a bond between two like atoms of a non-metal or metalloid to those atoms.", "The values leave out spin–orbit coupling.", "The remaining notes are on the crystal's structure and ground state.", "r²SCAN binds trivalent Yb too weakly, by about 0.6 eV for each Yb atom beyond its usual error, and divalent YbCl₂ by 0.4, in our tests against measurement. It also puts Yb's filled 4f levels too high, which narrows the gap of a compound of divalent Yb or closes it.", "Beside the open 4f shell of trivalent Ce, Eu or Yb, the gap in r²SCAN+rVV10 usually opens at the 4f levels, and was 4 to 8 times too narrow in our tests on five oxides.", "r²SCAN+rVV10 can choose the wrong magnetic order, or give one to a crystal that really has none."], "caution": "The crystal's structure or ground state is in some doubt; see the notes after the results.", "structure": {"cell": {"a": 10.839, "b": 6.037, "c": 9.484, "beta": 93.08}, "sites": [["Yb", "4e", 0.2375, 0.1818, 0.211], ["N", "4e", 0.0089, 0.1137, 0.671], ["N", "4e", 0.2882, 0.731, 0.1955], ["N", "4e", 0.3826, 0.2143, 0.9692], ["O", "4e", 0.048, 0.2467, 0.5821], ["O", "4e", 0.0815, 0.0672, 0.7755], ["O", "4e", 0.0956, 0.5338, 0.8436], ["O", "4e", 0.2194, 0.6765, 0.6021], ["O", "4e", 0.2636, 0.2332, 0.9565], ["O", "4e", 0.3151, 0.5316, 0.187], ["O", "4e", 0.3311, 0.6543, 0.7962], ["O", "4e", 0.4269, 0.1526, 0.0857], ["O", "4e", 0.4419, 0.2408, 0.3669]], "relaxed_in": "r²SCAN+rVV10", "starting_structure": "a calculated one from the Materials Project"}, "values": {"mean_charges_e": {"Yb": 2.23, "N": 0.9, "O": -0.55}, "charges_of_unlike_sites_e": {"O1": -0.53, "O2": -0.55, "O3": -0.55, "O4": -0.55, "O5": -0.65, "O6": -0.61, "O7": -0.53, "O8": -0.51, "O9": -0.47}, "mean_basin_volumes_Å3": {"Yb": 11.8, "N": 5.7, "O": 14.0}}, "ground_state": {"method": "r²SCAN+rVV10", "program": "our DFT code", "energy_above_hull_meV_per_atom": 0, "magnetic_order": "antiferromagnetic", "kind_of_order_is_decided_in_this_method": false}, "notes_on_the_results": {"notes": ["The remaining notes are on the crystal's structure and ground state.", "The magnetic order is undecided, since the lowest states are too close to rank with confidence.", "The gap depends on the order: in r²SCAN+rVV10 and on the same k-points, another state, with a net moment of 0.5 μB per formula unit, has a gap that is 0.05 eV narrower."]}, "run_times": {"this_property": ["Our DFT code, r²SCAN+rVV10 single point with Bader charges (52 atoms, 72 k-points, spin-polarised): 5.3 min on 16 vCPUs (AMD EPYC)."]}}